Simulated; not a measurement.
{"material": "Pd15P2", "space_group": "R-3 (148)", "method": "Plane-wave PAW DFT in our DFT code, on a perfect, fully ordered crystal, which may really be disordered, or stable only at another pressure or temperature. The main method, r²SCAN, relaxed it at 0 K within its space group, and searched its primitive cell for a lower electronic or magnetic state. Its Fermi surface is in r²SCAN, PBEsol, LAK (the meta-GGA of Lebeda, Aschebrock and Kümmel), HSE06 and r²SCAN with spin–orbit coupling, all from that structure and any moments, with no further search. Spin–orbit coupling is left out unless it's named. The interpolated bands were cut into sheets at a row of energies, for a thermal mean at 295 K, and Chambers's formula was summed over the electrons' semiclassical orbits on them, without magnetic breakdown. Except in any section on phonons, the scattering isn't calculated. Every state is assumed to have either the same mean free path λ or the same relaxation time, whose size then cancels from the weak-field Hall coefficient. In r²SCAN, PBEsol, LAK, HSE06 and r²SCAN with spin–orbit coupling the sheets are the program's coarser ones, since the run with the usual ones failed. The Hall tensors for assumed scattering in r²SCAN, PBEsol, LAK, HSE06 and r²SCAN with spin–orbit coupling, at 295 K, and any bands' parts of them, come instead from further runs, in which our own code summed the weak-field limit of Chambers's formula over the sheets' triangles, with no orbits. Those sheets were cut at the usual accuracy.", "definitions": "The Hall tensor R is that of E = (R B) × J, and is negative for electrons. Its mean is a third of its trace. The Hall density is 1/|eR|, from that mean, and counts the carriers only for a single round pocket. ρλ is the resistivity times an equal path, and its mean is that of the mean conductivity. The Hall mobility is the size of the mean R over the mean resistivity, so in an anisotropic metal it mixes directions. It's left out where the anisotropy is extreme, or puts it above the mobility for every choice of axes. The ballistic conductance is per area of the named plane. x lies along a, y in the plane of a and b, and z at right angles to both.", "tests": "Our tests, as shares of a Hall tensor's largest component (or of 0.5e-10 m³/C, if that is more), for assumed scattering: in the main method, finer meshes and sheets moved about 4,000 metals' tensors at 0 K by a median 0.3%, about one in 100 by over 10%, and the worst by 56%. Our own sum over the triangles stands in for the orbits where the usual sheets failed, where ρλ differs over tenfold between directions, or where the tensors at 0 and 295 K lie very far apart. In PBEsol, VASP with BoltzTraP2 repeated 131 cells of up to 8 atoms within a median 2.5% for equal paths and 5% for equal times, though a tenth were over about 20% off, and the worst 73%. The finer settings moved the mean transverse magnetoresistance at 100 T nm by a median 0.3% of itself and up to 20%, where it's over 0.001%. HSE06's k-mesh is twice as coarse as the others', and neither it nor the phonons' meshes were tested.", "lab_check": "Our Hall coefficients missed their lab check, which was fixed beforehand for equal paths. In 15 nonmagnetic compounds at room temperature, two of them silicides and none an aluminide, the main method's differed from the measured ones by a median 59%, with one sign wrong, and 5 of 14 elements' signs were wrong too. For equal times the compounds' differed by 57%, with no sign wrong. With the phonons' own scattering they differed by 39%, with no sign wrong, in the 14 that gave a value. Most of the measurements are of films or were read off figures, and three doubtful ones were left out. Other studies of three of our worst misses, which we looked for only afterwards, differ from those used by up to tenfold and lie nearer to ours, so these figures may overstate our errors up to twofold.", "series": ["The P–Pd system: Hall coefficients"], "doubts": ["Some of these results are doubtful; see the notes after them."], "with_the_phonons'_scattering": "Its phonons weren't calculated, so its stability is unchecked too.", "Hall_coefficient_at_295_K_for_assumed_scattering_1e-10_m3_C": {"r²SCAN": {"equal_mean_free_paths": {"field along a": 1.01, "field along c": -1.59, "mean": 0.146}, "equal_relaxation_times": {"field along a": -5.69, "field along c": -4.94, "mean": -5.44}}, "PBEsol": {"equal_mean_free_paths": {"field along a": 0.796, "field along c": -2.55, "mean": -0.321}, "equal_relaxation_times": {"field along a": -4.93, "field along c": -5.38, "mean": -5.08}}, "LAK": {"equal_mean_free_paths": {"field along a": 0.575, "field along c": -0.809, "mean": 0.114}, "equal_relaxation_times": {"field along a": -7.29, "field along c": -4.78, "mean": -6.45}}, "HSE06": {"equal_mean_free_paths": {"field along a": 1.14, "field along c": -0.406, "mean": 0.627}, "equal_relaxation_times": {"field along a": -6.32, "field along c": -4.63, "mean": -5.76}}, "r²SCAN with spin–orbit coupling": {"equal_mean_free_paths": {"field along a": 0.514, "field along c": -1.62, "mean": -0.197}, "equal_relaxation_times": {"field along a": -6.37, "field along c": -5.32, "mean": -6.01}}}, "its_mean_for_equal_paths": {"sign": "The methods disagree on its sign.", "range_across_methods_1e-10_m3_C": 0.948, "as_percent_of_their_mean_size": 340.0, "equal_times_give_the_opposite_sign_in": ["r²SCAN", "LAK", "HSE06"]}, "from_that_mean": {"PBEsol": {"sign": "as of electrons", "Hall_density_1e22_per_cm3": 19.5, "Hall_density_per_atom": 2.91, "Hall_mobility_for_each_nm_of_path_cm2_V_s": 0.148}, "r²SCAN with spin–orbit coupling": {"sign": "as of electrons", "Hall_density_1e22_per_cm3": 31.7, "Hall_density_per_atom": 4.74, "Hall_mobility_for_each_nm_of_path_cm2_V_s": 0.0861}}, "by_band_in_r²SCAN_for_equal_paths": {"about": "The bands near the Fermi level, upwards in energy, but for those with next to no part. Two that a screw axis sticks together on a face of the zone count as one.", "bands": [{"percent_of_the_conductivity": 0.2, "part_of_the_mean_Hall_coefficient_1e-10_m3_C": 0.174}, {"percent_of_the_conductivity": 8.2, "part_of_the_mean_Hall_coefficient_1e-10_m3_C": 1.78}, {"percent_of_the_conductivity": 43.4, "part_of_the_mean_Hall_coefficient_1e-10_m3_C": 6.75}, {"percent_of_the_conductivity": 47.1, "part_of_the_mean_Hall_coefficient_1e-10_m3_C": -7.94}, {"percent_of_the_conductivity": 0.8, "part_of_the_mean_Hall_coefficient_1e-10_m3_C": -0.415}, {"percent_of_the_conductivity": 0.3, "part_of_the_mean_Hall_coefficient_1e-10_m3_C": -0.207}]}, "magnetoresistance": {"about": "The rise of the resistivity in a field, in % and to no finer than 0.001, for equal paths. It depends only on the field times the path. A mean is over fields and currents along x, y and z. These values have no lab check.", "transverse_mean": {"r²SCAN": {"100 T nm": 4.2, "1000 T nm": 86.0}, "PBEsol": {"100 T nm": 4.1, "1000 T nm": 83.0}, "LAK": {"100 T nm": 4.2, "1000 T nm": 88.0}, "HSE06": {"100 T nm": 4.2, "1000 T nm": 86.0}, "r²SCAN with spin–orbit coupling": {"100 T nm": 3.9, "1000 T nm": 84.0}}, "longitudinal_mean": {"r²SCAN": {"100 T nm": 2.4, "1000 T nm": 36.0}, "PBEsol": {"100 T nm": 2.3, "1000 T nm": 36.0}, "LAK": {"100 T nm": 2.4, "1000 T nm": 37.0}, "HSE06": {"100 T nm": 2.3, "1000 T nm": 36.0}, "r²SCAN with spin–orbit coupling": {"100 T nm": 2.2, "1000 T nm": 35.0}}, "in_r²SCAN_at_100_T_nm": {"field along x": {"current along x": 2.6, "current along y": 4.7, "current along z": 3.7}, "field along y": {"current along x": 4.8, "current along y": 2.4, "current along z": 3.7}, "field along z": {"current along x": 4.1, "current along y": 4.1, "current along z": 2.0}}}, "Fermi_surface": {"r²SCAN": {"rho_lambda_1e-16_ohm_m2": {"along a": 21.8, "along c": 23.6, "mean": 22.3}, "mean_speed_1e5_m_s": 4.29, "ballistic_conductance_1e15_S_m2": {"(0001)": 0.333, "(10-10)": 0.344, "(11-20)": 0.343, "(10-11)": 0.341}}, "PBEsol": {"rho_lambda_1e-16_ohm_m2": {"along a": 21.3, "along c": 22.3, "mean": 21.6}, "mean_speed_1e5_m_s": 3.84, "ballistic_conductance_1e15_S_m2": {"(0001)": 0.349, "(10-10)": 0.353, "(11-20)": 0.352, "(10-11)": 0.351}}, "LAK": {"rho_lambda_1e-16_ohm_m2": {"along a": 22.4, "along c": 25.0, "mean": 23.2}, "mean_speed_1e5_m_s": 4.5, "ballistic_conductance_1e15_S_m2": {"(0001)": 0.318, "(10-10)": 0.333, "(11-20)": 0.333, "(10-11)": 0.329}}, "HSE06": {"rho_lambda_1e-16_ohm_m2": {"along a": 22.4, "along c": 24.9, "mean": 23.2}, "mean_speed_1e5_m_s": 5.81, "ballistic_conductance_1e15_S_m2": {"(0001)": 0.317, "(10-10)": 0.333, "(11-20)": 0.332, "(10-11)": 0.33}}, "r²SCAN with spin–orbit coupling": {"rho_lambda_1e-16_ohm_m2": {"along a": 22.3, "along c": 23.9, "mean": 22.9}, "mean_speed_1e5_m_s": 4.14, "ballistic_conductance_1e15_S_m2": {"(0001)": 0.327, "(10-10)": 0.336, "(11-20)": 0.335, "(10-11)": 0.333}}}, "at_0_K": {"Hall_coefficient_1e-10_m3_C": {"r²SCAN": {"equal_mean_free_paths": {"field along a": 4.04, "field along c": -0.849, "mean": 2.41}, "equal_relaxation_times": {"field along a": -4.92, "field along c": -5.59, "mean": -5.14}}}, "largest_change_of_a_component_with_finer_meshes_and_sheets_in_r²SCAN": {"equal_mean_free_paths": {"1e-10_m3_C": 0.006, "percent_of_the_largest_component": 0.1}, "equal_relaxation_times": {"1e-10_m3_C": 0.022, "percent_of_the_largest_component": 0.4}}}, "copper_calculated_likewise": {"Hall_coefficient_at_295_K_1e-10_m3_C": {"with_the_phonons'_scattering": {"r²SCAN": -0.399, "PBEsol": -0.389, "RPBE": -0.477}, "equal_mean_free_paths": {"r²SCAN": -0.357, "PBEsol": -0.358, "LAK": -0.35, "HSE06": -0.375}, "equal_relaxation_times": {"r²SCAN": -0.452, "PBEsol": -0.453, "LAK": -0.444, "HSE06": -0.472}}, "transverse_magnetoresistance_at_100_T_nm_percent": {"r²SCAN": 0.027, "PBEsol": 0.027, "LAK": 0.027, "HSE06": 0.028}}, "structure_in_r²SCAN": {"conventional_cell": {"lengths_A": [7.1581, 7.1581, 17.1922], "angles_deg": [90.0, 90.0, 120.0]}, "primitive_vectors_A": [[3.5791, 2.0664, 5.7307], [-3.5791, 2.0664, 5.7307], [0.0, -4.1327, 5.7307]], "fractional_sites": [["Pd", 0.0, 0.0, 0.0], ["Pd", 0.4209, 0.4209, 0.4209], ["Pd", 0.5791, 0.5791, 0.5791], ["Pd", 0.7263, 0.9403, 0.4464], ["Pd", 0.4464, 0.7263, 0.9403], ["Pd", 0.9403, 0.4464, 0.7263], ["Pd", 0.2737, 0.0597, 0.5536], ["Pd", 0.5536, 0.2737, 0.0597], ["Pd", 0.0597, 0.5536, 0.2737], ["Pd", 0.1831, 0.8667, 0.3426], ["Pd", 0.3426, 0.1831, 0.8667], ["Pd", 0.8667, 0.3426, 0.1831], ["Pd", 0.8169, 0.1333, 0.6574], ["Pd", 0.6574, 0.8169, 0.1333], ["Pd", 0.1333, 0.6574, 0.8169], ["P", 0.2153, 0.2153, 0.2153], ["P", 0.7847, 0.7847, 0.7847]]}, "notes_on_the_results": {"doubts": ["In HSE06 the program warned of a possible lower state, with a gap or unpaired spins, though true metals can get that warning too. None was searched for.", "The mean Hall coefficient's sign depends on the scattering: r²SCAN's for equal paths is the opposite of that for equal times, and so may be wrong.", "In r²SCAN its bands' parts of the mean Hall coefficient for equal paths nearly cancel, so unequal scattering could change even its sign.", "In LAK the Hall tensor's terms change sharply with energy, which our row of energies may not resolve, so at 295 K it may be 10% off or more."]}, "run_times": ["r²SCAN relaxation of the crystal, with a search for lower electronic states, in our DFT code (17 atoms): 722 s on 32 vCPUs (Intel Xeon).", "r²SCAN Fermi sheets at 295 K, with their orbits in a magnetic field, in our DFT code, in which at least one calculation stopped for want of memory: 333 s on 16 vCPUs (Intel Xeon).", "r²SCAN Fermi sheets at 295 K, with their orbits in a magnetic field, in our DFT code (17 atoms): 332 s on 16 vCPUs (AMD EPYC 9755).", "r²SCAN Fermi sheets at 0 K, with their orbits in a magnetic field, in our DFT code, 2 runs (17 atoms): 123 to 225 s each on 16 vCPUs (AMD EPYC, Intel Xeon).", "PBEsol Fermi sheets at 295 K, with their orbits in a magnetic field, in our DFT code, in which at least one calculation stopped for want of memory: 226 s on 16 vCPUs (AMD EPYC).", "PBEsol Fermi sheets at 295 K, with their orbits in a magnetic field, in our DFT code (17 atoms): 217 s on 16 vCPUs (AMD EPYC 9755).", "LAK Fermi sheets at 295 K, with their orbits in a magnetic field, in our DFT code, in which at least one calculation stopped for want of memory: 705 s on 16 vCPUs (Intel Xeon).", "LAK Fermi sheets at 295 K, with their orbits in a magnetic field, in our DFT code (17 atoms): 171 s on 16 vCPUs (Intel Xeon).", "HSE06 Fermi sheets at 295 K, with their orbits in a magnetic field, in our DFT code, in which at least one calculation stopped for want of memory: 442 s on 16 vCPUs (AMD EPYC).", "HSE06 Fermi sheets at 295 K, with their orbits in a magnetic field, in our DFT code (17 atoms): 358 s on 16 vCPUs (Intel Xeon).", "r²SCAN with spin–orbit coupling Fermi sheets at 295 K, with their orbits in a magnetic field, in our DFT code, in which at least one calculation stopped for want of memory: 919 s on 16 vCPUs (AMD EPYC 9755).", "r²SCAN with spin–orbit coupling Fermi sheets at 295 K, with their orbits in a magnetic field, in our DFT code (17 atoms): 390 s on 16 vCPUs (Intel Xeon).", "r²SCAN Fermi sheets at 295 K, for the sum over their triangles, in our DFT code (17 atoms): 1,065 s on 16 vCPUs (AMD EPYC).", "PBEsol Fermi sheets at 295 K, for the sum over their triangles, in our DFT code (17 atoms): 1,009 s on 16 vCPUs (AMD EPYC).", "LAK Fermi sheets at 295 K, for the sum over their triangles, in our DFT code (17 atoms): 1,942 s on 16 vCPUs (Intel Xeon).", "HSE06 Fermi sheets at 295 K, for the sum over their triangles, in our DFT code (17 atoms): 3,724 s on 16 vCPUs (Intel Xeon).", "r²SCAN with spin–orbit coupling Fermi sheets at 295 K, for the sum over their triangles, in our DFT code, in which at least one calculation stopped for want of memory: 547 s on 16 vCPUs (Intel Xeon).", "r²SCAN with spin–orbit coupling Fermi sheets at 295 K, for the sum over their triangles, in our DFT code (17 atoms): 2,424 s on 32 vCPUs (AMD EPYC)."]}